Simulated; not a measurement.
{"formula": "Tl2TiSb2Se6", "space_group": "C2/m", "property": "effective masses", "method": {"name": "r²SCAN+rVV10 without spin–orbit coupling or phonons, as the bare bands' conductivity masses, averaged over each edge's carriers at 300 K", "program": "The DFT code and BoltzTraP2 26.3.1"}, "notes": ["A carrier's mass is the harmonic mean over directions.", "The distance to the next band is the least at one k-point, among the states within 0.1 eV of the edge.", "Spin–orbit coupling on its heavy atoms can change the masses markedly.", "Coordinates of k are in the reciprocal axes of the conventional cell.", "The remaining notes are on the crystal's structure and ground state.", "Without spin–orbit coupling, a narrow gap in r²SCAN+rVV10 of a compound of Sb, Te, Hg or Tl can be too wide as well as too narrow."], "caution": "Some of these results are doubtful; see the notes after them.", "values": {"electron_mass_mₑ": 3.1, "electron_masses_by_direction_mₑ": {"at 7° from a": 2.2, "along b": 2.2, "at 7° from the normal to the ab plane": 14}, "electron_density_of_states_mass_mₑ": 9.7, "effective_density_of_conduction_states_at_300_K_per_cm3": 7.6e+20, "conduction_bottom_at": "near k = (0.17, 0.56, −0.23)", "distance_to_the_next_conduction_band_eV": 0.0, "hole_mass_mₑ": 0.21, "hole_masses_by_direction_mₑ": {"at 6° from a": 0.11, "along b": 0.3, "at 6° from the normal to the ab plane": 0.54}, "hole_density_of_states_mass_mₑ": 0.27, "effective_density_of_valence_states_at_300_K_per_cm3": 3.5e+18, "valence_top_at": "zone-boundary point k = (0, 1, 0)", "distance_to_the_next_valence_band_eV": 0.74}, "structure": {"cell": {"a": 6.909, "b": 11.94, "c": 7.91, "beta": 107.87}, "sites": [["Tl", "4g", 0, 0.1717, 0], ["Ti", "2c", 0, 0, 0.5], ["Sb", "4h", 0, 0.3309, 0.5], ["Se", "4i", 0.237, 0, 0.2993], ["Se", "8j", 0.2251, 0.1521, 0.7005]], "relaxed_in": "r²SCAN+rVV10", "starting_structure": "a calculated one from the Alexandria database"}, "ground_state": {"method": "r²SCAN+rVV10", "program": "dft", "energy_above_hull_meV_per_atom": 16, "magnetic_order": "none"}, "notes_on_the_results": {"on_the_method": {"known_error": "We have no test on bands as narrow as its electrons', whose masses depend strongly on the functional, and whose real carriers often hop as small polarons, while in our tests the holes' masses of nine semiconductors were 13% off HSE06's."}}, "run_times": {"this_property": ["r²SCAN+rVV10 single point with band energies, 6 runs (11 atoms, 84 k-points): from 11 s (bands at 55 k-points) to 56 s (bands at 288 k-points) on 16 vCPUs, summing to 2.8 min.", "r²SCAN+rVV10 single point with band energies (11 atoms, 84 k-points, bands at 1 k-point): 23 s on 4 vCPUs (Intel Xeon).", "BoltzTraP2, band interpolation and Boltzmann transport (11 atoms, 5 bands, 666 irreducible k-points): 31 s on 4 vCPUs (AMD EPYC).", "Together these used 49 vCPU-minutes."]}}